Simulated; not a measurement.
{"material": "amorphous Al₅₀Si₅₀ oxynitride with 19% N", "family": "silicate glasses and oxynitrides", "design": {"base": "Si", "second": "Al", "second_percent": 50, "third": null, "third_percent": 0, "fourth": null, "fourth_percent": 0, "nitrogen": 19}, "nominal_atomic_percent": {"Al": 19.24, "N": 11.69, "O": 49.82, "Si": 19.24}, "method": "One cell of this glass, which learned potentials quenched from the melt and DFT then relaxed. One cell's values scatter about the glass's. Springs kept the hot anions from pairing. So fast a quench leaves more disorder than a real glass has, and the composition may really crystallise or unmix. VASP then calculated the cells in r²SCAN+rVV10 at one k-point, without spin. A learned potential proposes how the ions follow a strain or a field, and directions in which it slides are pinned. That can leave one cell's modulus a fifth too high. The moduli are Voigt's averages, an upper bound. Neighbours are counted within 1.32 times the cation's usual distance to its three nearest anions, and their means are over the cations. The mean bond length averages each kind of bond's median. The formation energy is from the elements' crystals and molecules, with no correction. The electrons' responses are plain r²SCAN's. The spectrum is of independent electrons on a finer mesh, with the empty bands raised by HSE06's shift. Tauc's line is fitted where α is 30,000 to 200,000 per cm, and no gap is given where it ends well below the cells' lowest transitions. The index is at 633 nm, from ε∞ in a finite field, with that spectrum's dispersion.", "check_against_measurements": {"summary": "Against measurements on dense films and bulk glasses of oxides and oxynitrides, this method's mean error, and its root-mean-square error in a change, were: density 1% low and 5% (45 cases); Young's modulus 18% low and 21% (29 cases); index 1% high and 3% (34 cases); dielectric constant κ 3% low and 37% (76 cases); Tauc gap 13% low and 23% (31 cases, and 1 with no value). Over amorphous materials of all sorts, they were 1% high and 2% for 50 bond lengths, and 1% high and 13% for 53 coordination numbers. No formation energy or thermal conductivity was compared.", "properties": {"density": {"bar": "met", "least_change_taken_as_resolved": "12%"}, "Young's modulus": {"bar": "missed, with an error in a change of 21% (23% among films), against a bar of 11% and 64% for predicting no change", "least_change_taken_as_resolved": "26%"}, "refractive index": {"bar": "missed, with an error in a change of 4.1% among films, against a bar of 3.5% and 19% for predicting no change", "least_change_taken_as_resolved": "7%"}, "dielectric constant κ": {"bar": "missed, with an error in a change of 37% (45% among films), against a bar of 15% and 90% for predicting no change", "least_change_taken_as_resolved": "45%"}, "Tauc gap": {"bar": "missed, with an error in a change of 23%, against a bar of 9% and 39% for predicting no change", "least_change_taken_as_resolved": "26%"}, "mean bond length": {"bar": "missed, with an error in a change of 2.7% among films, against a bar of 2% and 22% for predicting no change", "least_change_taken_as_resolved": "4%"}, "mean coordination number": {"bar": "missed, with an error in a change of 13% (15% among films), against a bar of 10% and 69% for predicting no change", "least_change_taken_as_resolved": "17%"}}}, "atoms_in_the_cell": {"Al": 18, "N": 12, "O": 49, "Si": 20}, "density_g_per_cm3": 2.877, "youngs_modulus_gpa": 129.503, "mean_coordination": 4.237, "mean_bond_length_angstrom": 1.749, "formation_energy_ev_per_atom": -2.628, "bulk_modulus_gpa": 95.42, "shear_modulus_gpa": 50.833, "failures": [], "structure_from_the_learned_potential": {"cubic_cell_side_angstrom": 10.503, "positions_angstrom": {"Al": [[5.122, 9.331, 5.162], [5.939, 0.602, 9.287], [5.583, 4.071, 6.498], [2.673, 2.537, 0.693], [8.385, 3.706, 1.017], [8.488, 1.492, 9.843], [9.304, 0.641, 7.28], [0.017, 5.024, 7.795], [2.299, 10.038, 6.603], [0.689, 5.12, 0.761], [0.076, 7.45, 9.848], [6.796, 7.536, 3.866], [4.308, 6.192, 9.495], [7.768, 9.092, 5.874], [1.412, 0.364, 1.484], [8.833, 5.869, 5.685], [5.316, 3.473, 9.676], [3.868, 1.306, 4.644]], "N": [[6.249, 4.119, 8.215], [1.225, 3.538, 7.648], [6.782, 3.726, 1.873], [6.294, 1.977, 10.389], [9.279, 8.347, 0.214], [1.467, 3.416, 4.893], [7.819, 9.652, 1.72], [10.355, 10.403, 2.315], [1.385, 9.36, 0.154], [6.793, 9.343, 4.206], [3.708, 7.544, 0.054], [7.182, 6.416, 2.43]], "O": [[8.309, 2.048, 8.09], [5.069, 9.189, 1.656], [4.735, 5.566, 2.716], [3.168, 0.351, 1.651], [1.18, 6.832, 0.688], [3.912, 2.912, 4.037], [9.993, 2.672, 3.249], [1.721, 2.16, 2.253], [5.688, 1.176, 7.736], [5.366, 5.194, 0.146], [1.473, 1.342, 10.442], [1.186, 4.653, 2.406], [8.82, 4.616, 7.174], [8.513, 3.681, 9.764], [7.849, 7.303, 5.361], [9.16, 5.358, 4.077], [3.882, 9.201, 6.65], [5.013, 7.577, 4.388], [9.389, 5.147, 1.41], [5.864, 1.045, 2.523], [8.98, 1.956, 1.052], [0.633, 8.121, 8.368], [5.75, 5.315, 5.254], [4.298, 2.884, 1.263], [9.987, 0.476, 9.048], [10.302, 6.51, 6.564], [4.911, 9.591, 9.252], [4.969, 7.151, 8.194], [1.724, 3.922, 10.419], [9.333, 9.14, 6.775], [3.061, 5.328, 8.704], [1.252, 8.838, 5.919], [3.157, 5.526, 4.712], [5.346, 0.687, 5.361], [8.172, 1.029, 3.528], [7.551, 10.326, 9.595], [2.505, 1.188, 5.863], [7.811, 0.401, 6.27], [2.626, 8.398, 2.338], [3.849, 3.681, 6.465], [6.701, 2.846, 5.882], [9.588, 7.628, 2.78], [1.968, 0.072, 8.179], [3.62, 2.849, 9.319], [3.808, 10.043, 4.021], [6.512, 8.028, 10.373], [10.463, 5.685, 9.417], [10.497, 1.42, 6.318], [6.225, 8.937, 6.785]], "Si": [[7.768, 9.035, 0.133], [3.696, 9.608, 2.46], [4.971, 8.654, 7.76], [1.076, 0.057, 9.477], [0.995, 3.294, 3.219], [7.053, 10.491, 2.987], [8.866, 6.126, 2.686], [0.163, 8.142, 6.852], [2.259, 8.049, 0.77], [2.417, 3.874, 8.848], [9.428, 1.318, 2.58], [4.639, 5.977, 4.291], [5.8, 2.342, 1.511], [6.024, 5.256, 1.782], [3.109, 3.931, 5.039], [7.861, 3.678, 8.237], [6.469, 1.354, 6.352], [5.007, 8.549, 0.162], [9.446, 8.992, 1.846], [1.245, 2.406, 6.269]]}}, "structure_relaxed_by_dft": {"cubic_cell_side_angstrom": 10.489, "positions_angstrom": {"Al": [[5.114, 9.322, 5.159], [5.928, 0.605, 9.274], [5.574, 4.08, 6.488], [2.673, 2.529, 0.698], [8.373, 3.699, 1.015], [8.485, 1.493, 9.825], [9.287, 0.635, 7.271], [0.022, 5.013, 7.785], [2.295, 10.028, 6.58], [0.687, 5.112, 0.755], [0.074, 7.431, 9.834], [6.785, 7.515, 3.877], [4.302, 6.179, 9.481], [7.766, 9.076, 5.867], [1.415, 0.361, 1.486], [8.828, 5.85, 5.68], [5.308, 3.472, 9.662], [3.868, 1.31, 4.627]], "N": [[6.241, 4.138, 8.207], [1.216, 3.525, 7.644], [6.771, 3.724, 1.88], [6.282, 1.976, 10.377], [9.269, 8.333, 0.213], [1.46, 3.413, 4.892], [7.813, 9.64, 1.713], [10.349, 10.389, 2.324], [1.386, 9.351, 0.153], [6.785, 9.325, 4.203], [3.702, 7.531, 0.056], [7.174, 6.411, 2.436]], "O": [[8.298, 2.046, 8.07], [5.073, 9.172, 1.655], [4.714, 5.58, 2.702], [3.177, 0.356, 1.632], [1.178, 6.822, 0.689], [3.907, 2.922, 4.035], [9.979, 2.67, 3.253], [1.716, 2.149, 2.257], [5.676, 1.178, 7.722], [5.356, 5.188, 0.147], [1.475, 1.344, 10.429], [1.186, 4.647, 2.401], [8.814, 4.608, 7.158], [8.506, 3.658, 9.751], [7.842, 7.285, 5.364], [9.159, 5.341, 4.072], [3.88, 9.196, 6.639], [4.989, 7.582, 4.382], [9.376, 5.138, 1.406], [5.852, 1.04, 2.521], [8.963, 1.949, 1.054], [0.647, 8.104, 8.361], [5.725, 5.316, 5.234], [4.288, 2.891, 1.274], [9.971, 0.48, 9.037], [10.292, 6.494, 6.56], [4.907, 9.577, 9.241], [4.959, 7.138, 8.181], [1.721, 3.911, 10.412], [9.327, 9.124, 6.778], [3.052, 5.315, 8.699], [1.26, 8.815, 5.899], [3.128, 5.533, 4.708], [5.343, 0.693, 5.346], [8.158, 1.028, 3.527], [7.535, 10.31, 9.578], [2.503, 1.186, 5.842], [7.799, 0.396, 6.264], [2.621, 8.396, 2.341], [3.843, 3.689, 6.466], [6.696, 2.859, 5.874], [9.584, 7.618, 2.776], [1.956, 0.079, 8.154], [3.617, 2.836, 9.318], [3.808, 10.039, 4.014], [6.509, 8.004, 10.353], [10.451, 5.669, 9.407], [10.483, 1.402, 6.304], [6.224, 8.923, 6.78]], "Si": [[7.762, 9.019, 0.129], [3.7, 9.602, 2.455], [4.967, 8.643, 7.749], [1.075, 0.058, 9.462], [0.994, 3.292, 3.221], [7.044, 10.47, 2.983], [8.859, 6.115, 2.685], [0.174, 8.124, 6.843], [2.256, 8.041, 0.769], [2.41, 3.857, 8.838], [9.418, 1.314, 2.582], [4.607, 5.986, 4.279], [5.789, 2.343, 1.513], [6.014, 5.254, 1.786], [3.098, 3.936, 5.041], [7.848, 3.674, 8.218], [6.465, 1.361, 6.338], [5.006, 8.527, 0.161], [9.442, 8.981, 1.84], [1.237, 2.397, 6.263]]}}, "run_times": ["melt and quench on the learned potential PET-MAD-S 1.6, 6 runs (99 to 104 atoms): 3,065 to 6,765 s each on 4 vCPUs (AMD EPYC, Intel Xeon).", "r²SCAN+rVV10 relaxation in VASP, 6 runs (99 to 104 atoms): 177 to 472 s each on 16 vCPUs (AMD EPYC, Intel Xeon).", "r²SCAN response to a field in VASP, 4 runs (101 to 104 atoms): 472 to 758 s each on 16 vCPUs (AMD EPYC, Intel Xeon).", "r²SCAN+rVV10 force constants in VASP, 4 runs (101 to 104 atoms): 546 to 703 s each on 16 vCPUs (AMD EPYC, Intel Xeon).", "r²SCAN+rVV10 elastic constants in VASP, 6 runs (99 to 104 atoms): 473 to 816 s each on 16 vCPUs (Intel Xeon).", "HSE06 levels in VASP, 4 runs (101 to 104 atoms): 78 to 156 s each on 16 vCPUs (AMD EPYC, Intel Xeon).", "r²SCAN optical spectrum in VASP, 4 runs (101 to 104 atoms): 333 to 473 s each on 16 vCPUs (Intel Xeon)."]}